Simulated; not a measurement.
{"formula": "Sr2Al2SiO7", "space_group": "P2_1", "property": "Seebeck coefficient against doping and temperature", "of": {"carriers": "electrons"}, "method": {"name": "Boltzmann equation at a constant relaxation time, on HSE06's bands with spin–orbit coupling, as our own script fitted them to its levels and r²SCAN's", "program": "The DFT code and BoltzTraP2 26.3.1", "known_error": "In our only tests with gaps over 1 eV in r²SCAN, on three oxides and TiCoSb, whose gaps reach 2.2 eV, it fell short of all 14 measured coefficients, typically by a third."}, "notes": ["BoltzTraP2 interpolated the bands from 128 k-points that symmetry leaves distinct, and misses further points near the edges by about 2 meV.", "Each mass is that of one parabolic band with as many electrons and the same conductivity or Seebeck coefficient.", "The values without an axis are for grains of all orientations side by side. In so low a symmetry the axes are the conductivity's principal ones, which are found anew at each doping and temperature.", "While one sign of carrier conducts, the coefficient depends on how the relaxation time changes with energy, and not on its length. The second set of values has scattering in proportion to the density of states, which in doped crystals missed measurements by more, nearly always falling short, and sometimes had the wrong sign.", "The highest power factor is sought among the dopings of 10¹⁷ to 10²¹ per cm³ that give the coefficient the carriers' own sign, and leave the Fermi level within 0.5 eV of the gap.", "Doping only moves the Fermi level in the static crystal's bands, which is crude at 10²¹ per cm³. Phonon drag and polarons are left out, and whether the crystal can be so doped or so heated isn't calculated.", "The remaining notes are on the crystal's structure and ground state.", "The gap in r²SCAN is typically 20 to 30% too narrow, by our tests."], "caution": "Some of these results are doubtful; see the notes after them.", "structure": {"cell": {"a": 5.268, "b": 7.836, "c": 7.846, "beta": 89.62}, "sites": [["Sr", "2a", 0.0042, 0, 0.0976], ["Sr", "2a", 0.0164, 0.6779, 0.4224], ["Al", "2a", 0.4669, 0.4763, 0.6074], ["Al", "2a", 0.499, 0.3344, 0.2466], ["Si", "2a", 0.4571, 0.1924, 0.8915], ["O", "2a", 0.2077, 0.9774, 0.388], ["O", "2a", 0.2392, 0.6932, 0.1045], ["O", "2a", 0.3141, 0.6655, 0.6788], ["O", "2a", 0.3186, 0.42, 0.4139], ["O", "2a", 0.3196, 0.2529, 0.0718], ["O", "2a", 0.3274, 0.0066, 0.8467], ["O", "2a", 0.3386, 0.3222, 0.7499]], "relaxed_in": "r²SCAN", "starting_structure": "a calculated one from the Materials Project"}, "values": {"net_doping_per_cm3": [1e+18, 1e+19, 1e+20, 1e+21], "seebeck_coefficient_microvolt_per_K": {"300 K": [-386, -197, -60, null], "600 K": [-476, -281, -112, null], "900 K": [-530, -334, -153, null]}, "seebeck_coefficient_with_scattering_by_density_of_states_microvolt_per_K": {"300 K": [-337, -155, -38, null], "600 K": [-428, -235, -78, null], "900 K": [-480, -285, -112, null]}, "seebeck_coefficient_by_axis_microvolt_per_K": {"best conducting": {"300 K": [-386, -197, -61, null], "600 K": [-476, -282, -112, null], "900 K": [-530, -334, -152, null]}, "second": {"300 K": [-386, -197, -60, null], "600 K": [-476, -281, -113, null], "900 K": [-531, -334, -155, null]}, "third": {"300 K": [-386, -197, -60, null], "600 K": [-476, -281, -112, null], "900 K": [-529, -333, -151, null]}}, "conductivity_over_relaxation_time_1e18_per_ohm_m_s": {"300 K": [0.064, 0.64, 6.1, null], "600 K": [0.062, 0.62, 6.0, null], "900 K": [0.061, 0.61, 5.9, null]}, "conductivity_over_relaxation_time_by_axis_1e18_per_ohm_m_s": {"best conducting": {"300 K": [0.066, 0.66, 6.3, null], "600 K": [0.064, 0.64, 6.2, null], "900 K": [0.063, 0.63, 6.1, null]}, "second": {"300 K": [0.065, 0.65, 6.2, null], "600 K": [0.064, 0.64, 6.1, null], "900 K": [0.062, 0.62, 6.1, null]}, "third": {"300 K": [0.06, 0.6, 5.8, null], "600 K": [0.059, 0.59, 5.7, null], "900 K": [0.058, 0.57, 5.6, null]}}, "fermi_level_above_the_conduction_band_bottom_eV": {"300 K": [-0.05, 0.02, 0.17, null], "600 K": [-0.16, -0.03, 0.16, null], "900 K": [-0.28, -0.1, 0.14, null]}, "conductivity_mass_in_electron_masses": {"300 K": [0.44, 0.44, 0.46, null], "600 K": [0.45, 0.45, 0.47, null], "900 K": [0.46, 0.46, 0.48, null]}, "seebeck_mass_in_electron_masses": {"300 K": [0.43, 0.43, 0.44, null], "600 K": [0.44, 0.44, 0.45, null], "900 K": [0.44, 0.44, 0.45, null]}, "highest_power_factor_over_relaxation_time_1e10_W_per_m_K2_s": {"300 K": 2.7, "600 K": 7.7, "900 K": 14}, "doping_at_that_power_factor_per_cm3": {"300 K": 3e+19, "600 K": 7e+19, "900 K": 1e+20}, "seebeck_coefficient_at_that_power_factor_microvolt_per_K": {"300 K": -129, "600 K": -131, "900 K": -130}, "gap_of_these_bands_eV": 5.98}, "ground_state": {"method": "r²SCAN", "program": "dft", "energy_above_hull_meV_per_atom": 0, "magnetic_order": "none"}, "notes_on_the_results": {"notes": ["The bands are r²SCAN's, corrected by a fit to HSE06's own levels at 39 k-points. Near the edges the fit misses a point that is left out of it by about 2 meV, on average.", "The bands have a gap of 5.98 eV, against a gap of 4.96 eV in r²SCAN with spin–orbit coupling.", "Within 0.3 eV of their bottom, the conduction bands have minima at Γ (one valley).", "A null Seebeck coefficient at one doping is where the Fermi level would lie over 0.5 eV beyond the gap, which wasn't calculated."]}, "run_times": {"this_property": ["r²SCAN+SOC single point with band energies, 4 runs (24 atoms, 24 k-points): from 20 s (bands at 9 k-points) to 68 s (bands at 82 k-points) on 16 vCPUs (AMD EPYC), summing to 2.7 min.", "Gaussian-process model of a hybrid's correction to the bands, 3 runs: 1 to 2 s each on 4 vCPUs (Intel Xeon), summing to 4 s.", "HSE06+SOC single point with band energies, 3 runs (24 atoms, 16 k-points, light settings): from 1.8 min (bands at 9 k-points) to 2.4 min (bands at 12 k-points) on 32 vCPUs (AMD EPYC), summing to 6.0 min.", "BoltzTraP2, band interpolation and Boltzmann transport (24 atoms, 26 bands, 128 irreducible k-points): 6 s on 4 vCPUs (Intel Xeon).", "BoltzTraP2, band interpolation and search for valleys (24 atoms, 26 bands, 128 irreducible k-points): 2 s on 4 vCPUs (Intel Xeon).", "Together these used 3.9 vCPU-hours."]}}